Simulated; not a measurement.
{"fragment": "Co(CO)3(NO)", "formula": "CoC3NO4", "covered_by": "CH3*, 6 in the cell, or 5.1 a nm²", "face": "CoSi(100)", "about": "Part of a network of reactions for the thermal atomic layer deposition of CoSi on itself. The slab was cut from the crystal at rev-vdW-DF2's lattice (a = 4.419 Å), and is 7.5 Å thick, with its lowest 50% of atoms held and Co and Si outermost. In rev-vdW-DF2 it had the lowest surface energy, by only 1 to 3%, of 29 endings of 6 low-index faces that aren't polar, each in its smallest cell, at chemical potentials midway between those of the film's equilibria with its two neighbouring solids. In rev-vdW-DF2's tests of this slab with Cl, CO and an adatom, a finer k-mesh than the energies' moved an energy of adsorption by up to 0.008 eV (0.5%), a wider cell (where the site was the same) by 0.005 eV (0.3%), and more held layers by 0.01 eV (0.7%), where the percentages are of those energies' mean size. The clean slab has no moment in rev-vdW-DF2, but r²SCAN+rVV10 has a magnetic state that is 20 meV an atom lower, which isn't used.", "method": "Plane-wave PAW DFT in our DFT code. rev-vdW-DF2 made the structures and vibrations, from starts that learned potentials proposed, and r²SCAN+rVV10, optB88-vdW and RPBE are single points on those structures. optB88-vdW is close kin to rev-vdW-DF2, so their agreement shows little. RPBE has no dispersion, so it binds large fragments too weakly, to the slab and to each other. A star marks what is adsorbed. Energies are electronic, with no zero-point energy unless they say so. PET-MAD ran with D3 dispersion. The slab is Co48Si48, with its lowest 48 atoms held, in a cell of 1.17 nm² by 27.5 Å, with a dipole correction. Its k-mesh is 2×2 shifted for structures and 3×3 for energies, which are extrapolated from a Gaussian smearing of 0.2 eV. Each energy had a search for lower electronic states. rev-vdW-DF2's also tested for a magnet, and the other methods have spin only where it found one. In a bond or a structure the slab's atoms are marked (s) and the layer's (l), and z is from the slab's highest atom under the layer alone. Atoms count as bonded within 1.22 times the sum of their covalent radii plus 0.1 Å, and hollows of different stacking aren't told apart. Wavenumbers are with the slab held still, so by the reduced mass the stretch of a bond to one of its atoms is too low, by up to about half where that atom is much the lighter. The layer is held still too, so the stretch of a heavy atom's bond to one of its light atoms can be several times too low. The layer's copies are spectators, and whatever the equation names is added to them. Every structure has that same count, which stay whole on the slab but are arranged anew, and its energy is taken against the layer alone, as its own search arranged it, which needn't be the lowest way. What is added can squeeze the spectators into the rest of a small cell, which can cost more than on a wide face at this coverage. Only a metal atom that is added, bare or in a complex, may bond to spectators, and not if one of its ligands is their like. Any other bond to one counts as another species, and so as another step. Whether such a layer would form, or last at a process's temperature, isn't tested here.", "the_layer_alone_in_rev-vdW-DF2": {"copies_by_their_bonds": {"C to 1 Co and 1 Si; H to 1 Co": 6}}, "known_errors": ["Against 9 binding energies of H, O and small molecules on Ru, Rh and Ir, derived from measurements, the mean absolute error was 0.33 eV (29% of the mean size) in rev-vdW-DF2, 0.49 (43%) in r²SCAN+rVV10, 0.33 (29%) in optB88-vdW and 0.29 (25%) in RPBE. In rev-vdW-DF2, all of them were too strong. RPBE's error is mostly that of NH₃ and two alkanes, which it binds too weakly or not at all. In rev-vdW-DF2, 7 differences between them of over 0.2 eV (0.61 on average) were 25% off, and 100% had the right sign. So rev-vdW-DF2 missed our pass mark (0.2 eV and 25%, with differences under 50% off and 85% right in sign). Trends between faces are barely tested. No measured case had a halogen, a precursor or a large ligand, or was on Mo or a compound.", "In all 26 whole reactions that were checked against tabulated enthalpies (of metal halides, carbonyls and RuO₄), all four methods put the way from the gaseous precursor to the film too far uphill, by a mean 1.6 to 1.9 eV a molecule (47% to 57% of the mean size). Their spread doesn't show this error, and how it's shared among the steps is unknown.", "That check is of clean faces. Among spectators only two values were checked, water's binding among O on Ru and CO's barrier to burning among O on Rh (with 0.44 of a layer, against the measured 0.5), and the mean absolute error was 0.18 eV (20% of the mean size) in rev-vdW-DF2, 0.33 (37%) in r²SCAN+rVV10, 0.18 (21%) in optB88-vdW and 0.27 (30%) in RPBE. These are too few for a pass.", "A lower arrangement may exist. A fragment that is no step's reactant has seldom had such a start.", "Of 161 random states and tops on covered faces, a search twice as long from another seed found one lower by over 0.1 eV for 29 (18%), by 1.12 eV at most, and only a higher one for 25. It found one for 1 of the 2 that had none.", "In 14 random cases with no spin in the narrower cells, VASP's r²SCAN+rVV10 gave the saddles' heights over their two ends within 0.008 eV of this program's on average (1.0% of their mean size), and 0.04 eV at worst."], "search": "The learned potential PET-MAD relaxed 56 starts, and then 32 changes to the lowest. The starts brought the free molecule down onto the layer or into a hole in it, or took its poses from the clean face, so a lower form may lie behind a barrier. One more had DFT's state on the clean face, held while the spectators settled. Some were set aside, as it broke up (1 start). Another learned potential relaxed the lowest again. DFT relaxed 8 of the proposed structures.", "reaction": "Co(CO)3(NO)(g) → Co(CO)3(NO)*", "its_energy_eV": {"covered": {"rev-vdW-DF2": -2.07, "r²SCAN+rVV10": -2.56, "optB88-vdW": -2.29, "RPBE": 0.35, "range": "2.91 eV, 160% of their mean size (0.49 eV without RPBE)", "signs": "differ, but only by RPBE's"}}, "in_rev-vdW-DF2": {"bonded": "Co to 2 Co and 1 Si; C to 1 Co; N to 1 Co and 1 Si; O to 1 Co and 1 Si", "bonds_to_the_slab_Å": {"Co1–Si(s)": [2.4], "Co1–Co(s)": [2.51, 2.74], "C2–Co(s)": [1.77], "N8–Co(s)": [1.87], "N8–Si(s)": [1.88], "O9–Si(s)": [1.73], "O9–Co(s)": [1.99]}, "own_bonds_Å": {"Co1–C2": 2.33, "C2–O3": 1.18, "Co1–C4": 1.75, "C4–O5": 1.16, "Co1–C6": 1.75, "C6–O7": 1.16, "Co1–N8": 1.97, "N8–O9": 1.58}, "bader_charge_e": -2.14, "bader_charges_e": {"Co1": 0.55, "C2": 0.76, "O3": -1.14, "C4": 0.86, "O5": -1.11, "C6": 0.95, "O7": -1.11, "N8": -0.89, "O9": -1.0}, "work_function_eV": {"the_layer_alone": 3.96, "with_it": 4.52}, "wavenumbers_cm-1": "33 55 82 86 108 122 141 159 170 308 355 358 388 419 425 432 453 496 519 530 552 578 592 709 1836 1953 1998", "to_the_nearest_spectators_Å": ["O3–H(l) 2.31", "O9–H(l) 2.34", "O9–C(l) 2.65"], "structure_Å": "Co1 0.00 0.00 1.52; C2 -1.70 1.59 1.64; O3 -1.77 2.20 2.64; C4 -1.12 -1.08 2.32; O5 -1.78 -1.77 2.97; C6 0.89 0.22 3.00; O7 1.47 0.30 4.00; N8 1.39 0.99 0.54; O9 2.70 0.12 0.58; Co(s) 0.38 0.42 -0.93; Si(s) -1.18 -1.21 -0.19; Co(s) -2.00 1.07 -0.03; Si(s) 2.36 2.59 0.76; Si(s) 2.50 -0.74 -0.91; Co(s) 4.28 1.13 -0.08; H(l) -3.97 2.87 2.36; H(l) 3.76 -1.18 2.21; C(l) 3.82 2.08 1.95"}, "notes": ["So that value says nothing of the layer's effect, and isn't given."], "doubts": ["Some of these results are doubtful; see the notes after them."], "notes_on_the_results": {"doubts": ["Co(CO)3(NO)*, with the layer, moves an atom of the slab by about 1.17 Å, so it doesn't simply lie on the face as that was cut.", "In rev-vdW-DF2 3 of 8 starts of Co(CO)3(NO)* didn't stay as they were. The lowest of those became CoN(CO)3* + O*, 1.56 eV below the given state, which may be short-lived."]}, "run_times": ["a search for a fragment's layers with the learned potential PET-MAD (168 atoms): 8,293 s on 16 vCPUs (AMD EPYC).", "anneals by molecular dynamics, and relaxations with a learned potential, and not DFT (120 atoms): 136 s on one shared H100.", "relaxations with a learned potential, and not DFT, 2 runs (120 to 129 atoms): 1 to 3 s each on one shared H100.", "rev-vdW-DF2 relaxation of a slab in our DFT code, 13 runs (120 to 129 atoms): 82 to 2,185 s each on 16 vCPUs (AMD EPYC, Intel Xeon).", "rev-vdW-DF2 single point on a slab in our DFT code, with a search for lower electronic states, 6 runs (120 to 129 atoms): 30 to 659 s each on 16 vCPUs (AMD EPYC, Intel Xeon).", "a search for a fragment's poses with the learned potential PET-MAD (105 atoms): 2,188 s on 16 vCPUs (AMD EPYC).", "a search for a fragment's poses among spectators with the learned potential PET-MAD (129 atoms): 1,561 s on 16 vCPUs (AMD EPYC).", "a search for spectators' places around a held fragment with the learned potential PET-MAD (129 atoms): 347 s on 16 vCPUs (Intel Xeon).", "r²SCAN+rVV10 single point on a slab in our DFT code, with a search for lower electronic states, 4 runs (120 to 129 atoms): 191 to 566 s each on 16 vCPUs (AMD EPYC, Intel Xeon).", "optB88-vdW single point on a slab in our DFT code, with a search for lower electronic states, 4 runs (120 to 129 atoms): 64 to 230 s each on 16 vCPUs (AMD EPYC, Intel Xeon).", "RPBE single point on a slab in our DFT code, with a search for lower electronic states, 4 runs (120 to 129 atoms): 51 to 129 s each on 16 vCPUs (AMD EPYC, Intel Xeon).", "rev-vdW-DF2 force constants of an adsorbate by finite differences in our DFT code, 2 runs (129 atoms): 676 to 718 s each on 16 vCPUs (Intel Xeon).", "rev-vdW-DF2 relaxation with a molecule's height held in our DFT code, with the learned potential PET-MAD choosing the steps, 2 runs (129 atoms): 437 to 725 s each on 16 vCPUs (AMD EPYC, Intel Xeon)."]}